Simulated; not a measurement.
{"formula": "Nb3Fe3N", "space_group": "Fd-3m", "property": "magnetic moments under pressure", "method": {"name": "r²SCAN, from cells of slightly less and more volume with the shape and atoms relaxed, at 0 K", "program": "dft", "known_error": "In our tests of r²SCAN on three strongly magnetic metals, the net moment's fall with pressure was within 12% of the measured one in two of them, but three times too small in YFe₂, and in 29 crystals whose d ln m/d ln V was 1 or more, another meta-GGA found no magnetic order in half, and typically differed by a factor of two in the rest."}, "notes": ["The remaining notes are on the crystal's structure and ground state.", "r²SCAN can give a metal moments that are too large, or that the real one lacks, and can choose the wrong order."], "structure": {"origin_choice": 2, "cell": {"a": 11.442}, "sites": [["Nb", "48f", 0.4348, 0.125, 0.125], ["Fe", "16c", 0, 0, 0], ["Fe", "32e", 0.2048, 0.2048, 0.2048], ["N", "16d", 0.5, 0.5, 0.5]], "relaxed_in": "r²SCAN", "starting_structure": "a calculated one from the Materials Project"}, "values": {"log_moment_slope_with_log_volume": 0.97, "hydrostatic_bulk_modulus_GPa": 216}, "ground_state": {"method": "r²SCAN", "program": "dft", "energy_above_hull_meV_per_atom": 0, "magnetic_order": "ferromagnetic"}, "notes_on_the_results": {"notes": ["With 2% less and more volume (steps of 0.02 in ln V), and the shape and atoms relaxed, in the same magnetic order, the pressure changes by +4.51 and −4.13 GPa, which is a bulk modulus of 216 GPa.", "The integral of the spin density's size, which is 1.35 μB per atom, changes by −1.94% when squeezed and by +1.95% when stretched, so d ln m/d ln V is 0.97. The net moment changes by −0.010 and +0.003 μB per formula unit."]}, "run_times": {"this_property": ["r²SCAN relaxation in a fixed cell, 3 runs (28 atoms, 6×6×6 k-mesh, spin-polarised, 3 steps): 41 to 48 s each on 16 vCPUs (AMD EPYC), summing to 2.2 min."]}}